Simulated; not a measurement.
{"formula": "K2AgPdF6", "space_group": "Fm-3m", "property": "orbital make-up of the electronic states", "method": {"name": "r²SCAN, with Löwdin's projections of the states", "program": "our DFT code", "known_error": "In our tests on 61 crystals, our DFT code and VASP agreed within 0.05 eV on a centre and 1 point on a share nine times in ten, but another choice of orbitals often changes a share by 10 to 60% of itself, and typically moves a centre by 0.1 eV, or by 0.3 for an early metal's d and 0.7 for a metal's p."}, "notes": ["Our DFT code projects the states on free atoms' orbitals, made orthogonal by Löwdin's method, and our own script averages over energy, so counts and shares are approximate.", "A shell's centre is the mean energy of the middle 80% of its filled states, over all its element's atoms, and its marks are the means around their 10% and 90% points. Its count includes its share of the bonds, so a formally empty shell has one too.", "What a shell has below the lowest energy that is counted, as in the 2s bands of N, O and F, is left out, so its count can be short.", "Energies are from the Fermi level, and states are counted down to −12 eV, or −17 for K 3p. A shell may have gaps between its marks, so its centre is a mean and needn't be a level. Weight in a distant band can pull a mark far out, and the centre too.", "Densities of states are of both spins, and are converged to about 5%, except beside narrow peaks and in dips. Those at the Fermi level are averaged over about 0.1 eV, so beside a steep edge they take in its tail.", "The empty d shell of K isn't projected on, though those of Ca, Sr and Ba are. So the other atoms' figures take in part of that weight, and can read up to about a fifth higher than they would beside one of those three.", "The rest of the states lies in shells that aren't named, such as most elements' outer s, or in no orbital, as between the atoms. Most metals' empty p shells aren't projected on, so their neighbours' counts and shares take in part of that weight.", "The remaining notes are on the crystal's structure and ground state.", "Without a U, r²SCAN can turn an insulating oxide or halide with moments into a metal.", "r²SCAN can give a metal moments that are too large, or that the real one lacks, and can choose the wrong order."], "caution": "The crystal's structure or ground state is in some doubt; see the notes after the results.", "structure": {"cell": {"a": 8.601}, "sites": [["K", "8c", 0.25, 0.25, 0.25], ["Ag", "4a", 0, 0, 0], ["Pd", "4b", 0.5, 0.5, 0.5], ["F", "24e", 0.2605, 0, 0]], "relaxed_in": "r²SCAN", "starting_structure": "a calculated one from the Materials Project"}, "values": {"filled_shells": {"K 3p": {"electrons_per_atom": 6.0, "centre_eV": -13.17, "lower_mark_eV": -13.2, "upper_mark_eV": -13.1}, "Ag 4d": {"electrons_per_atom": 9.6, "centre_eV": -2.49, "lower_mark_eV": -5.4, "upper_mark_eV": -1.3}, "Pd 4d": {"electrons_per_atom": 8.1, "centre_eV": -3.1, "lower_mark_eV": -6.5, "upper_mark_eV": -1.3}, "F 2p": {"electrons_per_atom": 5.7, "centre_eV": -4.74, "lower_mark_eV": -6.4, "upper_mark_eV": -2.7}}, "states_at_the_fermi_level_per_eV_per_atom": 0.13, "mean_states_per_eV_per_atom_in_ranges_from_the_fermi_level": {"−1.5 to 0 eV": 0.2, "−0.3 to 0 eV": 0.14, "0 to 0.3 eV": 0.15, "0 to 1.5 eV": 0.16}, "shares_at_the_fermi_level_percent": {"Pd 4d": 38, "F 2p": 38, "Ag 4d": 20, "the rest": 3}, "states_at_the_fermi_level_per_eV_per_atom_of_its_element": {"Ag 4d": 0.26, "Pd 4d": 0.51, "F 2p": 0.084}}, "ground_state": {"method": "r²SCAN", "program": "our DFT code", "energy_above_hull_meV_per_atom": 13, "magnetic_order": "ferromagnetic"}, "notes_on_the_results": {"notes": ["Within 1.5 eV of the Fermi level the density of states, per eV and atom and averaged over about 0.1 eV, is highest (1.00) at the lower end of that range. Within 1.5 eV of the Fermi level it is lowest (0.010) at −0.80 eV.", "The remaining notes are on the crystal's structure and ground state.", "The Pd ions lie on a symmetry axis and, by a rough count from the net moment, may have their d level partly filled. Uniform strains that split it led to no clearly lower state, but no run started from a Jahn–Teller distortion that alternates from ion to ion. So r²SCAN could have missed a gap that needs such a distortion, or an order of the orbitals or charges."]}, "run_times": {"this_property": ["Our DFT code, r²SCAN single point with density of states (10 atoms, 7×7×7 k-mesh, 13×13×13 k-mesh for the density of states, spin-polarised): 28 s on 16 vCPUs (Intel Xeon)."]}}